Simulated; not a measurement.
{"formula": "C11H8Br2N4", "space_group": "Cc", "property": "band gap", "method": {"name": "HSE06, without phonons or spin–orbit coupling, but for the values that name the coupling", "program": "dft", "known_error": ""}, "values": {"band_gap_eV": 2.72, "gap_type": "direct", "valence_top_at": "Γ", "conduction_bottom_at": "Γ", "least_direct_gap_eV": 2.72, "band_gap_with_spin_orbit_eV": 2.72}, "structure": {"cell": {"a": 24.751, "b": 3.79, "c": 14.961, "beta": 126.29}, "sites": [["C", "4a", 0, 0.0364, 0], ["C", "4a", 0.0065, 0.374, 0.8486], ["C", "4a", 0.0635, 0.2531, 0.9489], ["C", "4a", 0.1312, 0.3124, 0.9817], ["C", "4a", 0.2046, 0.4036, 0.4549], ["C", "4a", 0.2072, 0.2656, 0.3688], ["C", "4a", 0.2635, 0.41, 0.5627], ["C", "4a", 0.2702, 0.1435, 0.4023], ["C", "4a", 0.3255, 0.164, 0.5114], ["C", "4a", 0.4399, 0.368, 0.4013], ["C", "4a", 0.4439, 0.1923, 0.3239], ["H", "4a", 0.0123, 0.5249, 0.7934], ["H", "4a", 0.1091, 0.3403, 0.252], ["H", "4a", 0.1479, 0.1264, 0.2029], ["H", "4a", 0.1713, 0.1851, 0.0593], ["H", "4a", 0.2621, 0.5095, 0.6295], ["H", "4a", 0.3738, 0.0691, 0.5355], ["H", "4a", 0.3924, 0.4233, 0.3869], ["H", "4a", 0.3987, 0.1005, 0.2465], ["N", "4a", 0.0598, 0.0833, 0.0245], ["N", "4a", 0.1412, 0.4935, 0.4228], ["N", "4a", 0.1521, 0.2682, 0.2639], ["N", "4a", 0.3228, 0.295, 0.5919], ["Br", "4a", 0.2782, 0.051, 0.7935], ["Br", "4a", 0.4962, 0.3355, 0.114]], "relaxed_in": "r²SCAN+rVV10", "starting_structure": "a measured one from the Crystallography Open Database"}, "ground_state": {"method": "r²SCAN+rVV10", "program": "dft", "energy_above_hull_meV_per_atom": 331, "band_gap_eV": 2.01, "magnetic_order": "none"}, "notes_on_the_results": {"notes": ["Spin–orbit coupling doesn't change the gap in r²SCAN on this structure, and so is taken not to change HSE06's."]}, "run_times": {"this_property": ["HSE06 single point with band energies (50 atoms, 24 k-points, bands at 4 k-points): 40 s on 32 vCPUs (AMD EPYC).", "r²SCAN single point, 2 runs (50 atoms): 7 s (24 k-points) and 20 s (80 k-points) on 16 vCPUs (AMD EPYC).", "r²SCAN single point with band energies, 2 runs (50 atoms, 24 k-points): 10 s (bands at 5 k-points) and 30 s (bands at 74 k-points) on 16 vCPUs (AMD EPYC).", "r²SCAN+SOC single point with band energies (50 atoms, 24 k-points, with a search for the band edges over many further k-points): 2.2 min on 16 vCPUs (AMD EPYC).", "Together these used 75 vCPU-minutes.", "Of these, the runs added for a study of the band edges with spin–orbit coupling (methods run: r²SCAN, r²SCAN+SOC) used 54 vCPU-minutes.", "A calculation may also rest on runs that weren't added for it."]}}